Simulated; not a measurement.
{"formula": "SrVF6", "space_group": "P-1", "property": "surface energy and band edges", "of": {"face": "(1 0 -1)", "termination": "F, with F at 0.24 Å and F at 1.16 Å beneath it as cut"}, "method": {"name": "r²SCAN+U (U = 1 eV on V) on a slab", "program": "dft", "known_error": "Magnets with a gap are untested, and on ten faces of other crystals ionisation energies were on average 0.8 eV too low in r²SCAN and 0.4 eV off in HSE06, and up to 1.7 and 1.1 too low. No slab in those tests had a U."}, "notes": ["The slab was started in the crystal's magnetic order, and no other was tried at the face.", "The moments are sizes, for each element's outermost atoms, however deep those lie. Each is within a sphere whose radius is about 0.4 of its atom's shortest bond, so a change in that bond at the face changes the value by that alone.", "The cut breaks 14.3 Sr–F (2.64 to 2.69 Å) bonds per nm², for the two new faces together.", "The slab is bare and stoichiometric. A learned potential (PET-OMat) chose its cut and starting positions, from which r²SCAN+U relaxed it, with its middle held. A reconstruction may have been missed.", "The remaining notes are on the crystal's structure and ground state.", "In our tests on five chlorides and bromides, the gap in r²SCAN with a U was up to 1.5 eV too narrow. We have tested no fluoride, whose gap may be several eV too narrow.", "r²SCAN+U can choose the wrong magnetic order, or give one to a crystal that really has none.", "A U can give moments to a compound with one d electron that really has none, as it does the metal SrVO₃, and VO₂, whose ions really pair.", "With a U, an order of the d orbitals can distort a crystal far more than it really does."], "caution": "Some of these results are doubtful; see the notes after them.", "structure": {"cell": {"a": 4.626, "b": 4.646, "c": 4.819, "alpha": 98.12, "beta": 98.09, "gamma": 98.47}, "sites": [["Sr", "1a", 0, 0, 0], ["V", "1h", 0.5, 0.5, 0.5], ["F", "2i", 0.1886, 0.2582, 0.5767], ["F", "2i", 0.2504, 0.5717, 0.1878], ["F", "2i", 0.4251, 0.8165, 0.747]], "relaxed_in": "r²SCAN+U (U = 1 eV on V)", "starting_structure": "a calculated one, made by putting other elements into a structure from the Materials Project or the Crystallography Open Database and relaxing it with the learned potential PET-OMat", "slab": {"atoms": 40, "thickness_A": 17.8, "surface_cell": {"a": 4.65, "b": 6.19, "gamma": 77.3}}}, "values": {"surface_energy_J_per_m2": 0.21, "ionisation_energy_eV": 7.29, "electron_affinity_eV": 5.93, "gap_at_face_eV": 1.36, "tensile_surface_stress_averaged_over_directions_N_per_m": 0.8, "outer_atoms_move_out_from_slab_middle_A": {"F": -0.08}, "moment_within_spheres_of_topmost_atoms_μB": {"V": 0.76}, "their_moment_within_spheres_in_the_crystal_μB": {"V": 0.77}}, "ground_state": {"method": "r²SCAN+U", "program": "dft", "energy_above_hull_meV_per_atom": 0, "magnetic_order": "ferromagnetic", "kind_of_order_is_decided_in_this_method": false}, "notes_on_the_results": {"notes": ["The gap at the face isn't converged with thickness: a thinner slab's is at most 1.02 eV.", "A calculation of the band edges in HSE06 failed, since the slab's spins changed in one of its runs.", "In the slab's middle, the orbitals that have a U started from the crystal's own filling. Near its faces they went on from a thinner slab's, which had started from that too. The free atoms were slightly shaken. Some or all of the outer V ions ended in another filling than the crystal's. The outer ions' other fillings weren't searched, and one may lie lower.", "The remaining notes are on the crystal's structure and ground state.", "The crystal's relaxation moved far from the starting structure.", "The crystal's relaxation began in space group R-3 with 8 atoms in the primitive cell, and didn't keep that symmetry.", "The magnetic order is undecided, since the lowest states are too close to rank with confidence.", "The gap depends on the order: in r²SCAN+U and on the same k-points, another state, with opposed spins and no net moment, has a gap that is 0.11 eV wider."]}, "run_times": {"this_property": ["The learned potential PET-OMat, first guess at the structure, which DFT may not use (8 atoms): 10 s on 4 vCPUs (Intel Xeon).", "The learned potential PET-OMat, screening and relaxations of candidate slabs, 3 runs (at most 96 atoms): from 63 s (1 face) to 5.5 min (19 faces) on 16 vCPUs, summing to 7.7 min.", "r²SCAN+U relaxation in a fixed cell, 9 runs (spin-polarised): from 7 s (8 atoms, 140 k-points, 5 steps) to 89 s (40 atoms, 20 k-points, cell with vacuum, 8 steps) on 16 vCPUs, summing to 6.7 min.", "r²SCAN+U single point, 4 runs (spin-polarised): from 17 s (8 atoms, 140 k-points) to 48 s (24 atoms, 6 k-points, cell with vacuum) on 4 vCPUs (Intel Xeon), summing to 1.7 min.", "r²SCAN+U single point, 7 runs (spin-polarised): from 13 s (24 atoms, 12 k-points, cell with vacuum) to 85 s (40 atoms, 30 k-points, cell with vacuum) on 16 vCPUs, summing to 3.9 min.", "r²SCAN+U single point with band energies, 2 runs (40 atoms, bands at 29 k-points, spin-polarised, cell with vacuum): 93 s (20 k-points) and 3.3 min (30 k-points) on 16 vCPUs (Intel Xeon).", "r²SCAN+U single point with band energies (8 atoms, 75 k-points, bands at 1 k-point, spin-polarised): 9 s on 4 vCPUs (Intel Xeon).", "HSE06 single point with band energies (8 atoms, 75 k-points, bands at 5 k-points, spin-polarised): 22 s on 16 vCPUs (Intel Xeon).", "HSE06 single point, 2 runs (24 atoms, spin-polarised, cell with vacuum): 7.0 min (6 k-points) and 16 min (12 k-points) on 16 vCPUs.", "Together these used 13 vCPU-hours.", "These runs were for 3 cuts of its faces together."]}}